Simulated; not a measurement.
{"series": "Pt through openings in monolayer GaSe", "what_changes": "the opening", "about": "These values are gathered from the members' own records, and the series may have further members that aren't given here. A pair of members is compared in the methods that have both. The methods disagree on it if two put it in opposite orders, each by more than any stated margin, and it's otherwise too close to tell if one is within that margin. Signs are counted likewise. A percentage is null where the mean size is within the margin. Agreement between methods doesn't show that they're right.", "quantities": [{"quantity": "the barrier for one neutral atom to pass through, from where it lands on the upper face (0 where it falls into the opening; a low one can hide a deep trap, as it leaves out the energy to get away), in eV", "methods_and_checks": ["Plane-wave PAW DFT in our DFT code, on a neutral, free-standing sheet. r²SCAN+rVV10 (in TaS₂ and NbS₂, rev-vdW-DF2) relaxed the minima and paths, which the learned potential PET-MAD-S 1.6 proposed, and the other functionals are single points at its structures. The barriers are unchecked, as we found no measured one for a metal's passage through a known opening. Against related measurements, mostly on supported sheets or bulk crystals, r²SCAN+rVV10 missed two of our marks. Taking a top under the free atom's energy plus 0.3 eV as passable, it gave 4 of 5 reported outcomes (3 of them inferred with DFT's help), but not the only one that was blocked, Au at bilayer silica. For K on graphene it gave a binding 46% (0.46 eV) stronger, and a height just over 7% lower, than those on graphite, against marks of 25% and 7%. It met our marks on 6 bond lengths in graphene's holes (1.2% off on average; 4 are EXAFS fits of N-doped carbon powders) and on adatoms' sites and magnetism (5 of 6 right, but not Co's site). The search can miss a lower path or minimum. A second one, with other random starts and twice the effort, moved 5 of 58 random cases' barriers by over 0.1 eV: one down by 0.4 eV (53%), and four up by 8 to 14%. Another learned potential led DFT to a barrier over 0.1 eV lower in 2 of 27 (by 4 to 5%), and to such a deeper minimum in 1 of 28 (by 7% of its binding). Cells about twice as large moved 10 barriers by 0.05 eV on average (1.5% of their mean, but 45% of the smallest), and their binding energies by up to 7%, though the cases that depend most on the k-mesh weren't among them. In 4 cases VASP, on the same structures, differed by up to 0.02 eV in the barrier (at most 8%) and up to 0.13 eV in the binding energy (29% of that one)."], "members": [{"member": "no defect", "note": "A trap lies on the path, out of which the atom has to climb about 2.0 eV in r²SCAN+rVV10, more than the barrier from above.", "r²SCAN+rVV10": 0.6, "HSE06+rVV10": 0.59, "rev-vdW-DF2": 0.48, "RPBE": 0.49}, {"member": "one Se vacancy in the upper face", "note": "A trap lies on the path, out of which the atom has to climb about 3.7 eV in r²SCAN+rVV10, more than the barrier from above. On the way from below the atom meets a trap, out of which it has to climb about 1.9 eV in r²SCAN+rVV10, more than the barrier from that side. The path crosses the sheet about 3.7 Å from the defect's middle, and so beside the opening.", "r²SCAN+rVV10": 3.29, "HSE06+rVV10": 3.06, "rev-vdW-DF2": 2.83, "RPBE": 2.87}], "agreement": {"margin": 0.1, "all methods": {"on_each_member's_sign": {"agree": 2, "disagree": 0}, "on_each_pair's_order": {"agree": 1, "disagree": 0}}, "HSE06+rVV10 against r²SCAN+rVV10": {"on_each_member's_sign": {"agree": 2, "disagree": 0}, "on_each_pair's_order": {"agree": 1, "disagree": 0}, "mean_difference": -0.12, "mean_absolute_difference_as_percent_of_the_mean_size": 6.2, "mean_absolute_difference_in_changes_between_members_as_percent_of_their_mean_size": 8.2}, "rev-vdW-DF2 against r²SCAN+rVV10": {"on_each_member's_sign": {"agree": 2, "disagree": 0}, "on_each_pair's_order": {"agree": 1, "disagree": 0}, "mean_difference": -0.29, "mean_absolute_difference_as_percent_of_the_mean_size": 14.9, "mean_absolute_difference_in_changes_between_members_as_percent_of_their_mean_size": 12.6}, "RPBE against r²SCAN+rVV10": {"on_each_member's_sign": {"agree": 2, "disagree": 0}, "on_each_pair's_order": {"agree": 1, "disagree": 0}, "mean_difference": -0.265, "mean_absolute_difference_as_percent_of_the_mean_size": 13.6, "mean_absolute_difference_in_changes_between_members_as_percent_of_their_mean_size": 11.5}}}, {"quantity": "the atom's binding energy in the deepest minimum that was found at the opening with the sheet's atoms in their places, from the free atom (positive where it binds), in eV", "methods_and_checks": ["Plane-wave PAW DFT in our DFT code, on a neutral, free-standing sheet. r²SCAN+rVV10 (in TaS₂ and NbS₂, rev-vdW-DF2) relaxed the minima and paths, which the learned potential PET-MAD-S 1.6 proposed, and the other functionals are single points at its structures. The barriers are unchecked, as we found no measured one for a metal's passage through a known opening. Against related measurements, mostly on supported sheets or bulk crystals, r²SCAN+rVV10 missed two of our marks. Taking a top under the free atom's energy plus 0.3 eV as passable, it gave 4 of 5 reported outcomes (3 of them inferred with DFT's help), but not the only one that was blocked, Au at bilayer silica. For K on graphene it gave a binding 46% (0.46 eV) stronger, and a height just over 7% lower, than those on graphite, against marks of 25% and 7%. It met our marks on 6 bond lengths in graphene's holes (1.2% off on average; 4 are EXAFS fits of N-doped carbon powders) and on adatoms' sites and magnetism (5 of 6 right, but not Co's site). The search can miss a lower path or minimum. A second one, with other random starts and twice the effort, moved 5 of 58 random cases' barriers by over 0.1 eV: one down by 0.4 eV (53%), and four up by 8 to 14%. Another learned potential led DFT to a barrier over 0.1 eV lower in 2 of 27 (by 4 to 5%), and to such a deeper minimum in 1 of 28 (by 7% of its binding). Cells about twice as large moved 10 barriers by 0.05 eV on average (1.5% of their mean, but 45% of the smallest), and their binding energies by up to 7%, though the cases that depend most on the k-mesh weren't among them. In 4 cases VASP, on the same structures, differed by up to 0.02 eV in the barrier (at most 8%) and up to 0.13 eV in the binding energy (29% of that one)."], "members": [{"member": "no defect", "r²SCAN+rVV10": 5.44, "HSE06+rVV10": 5.28, "rev-vdW-DF2": 5.27, "RPBE": 4.43}, {"member": "one Se vacancy in the upper face", "note": "The path crosses the sheet about 3.7 Å from the defect's middle, and so beside the opening.", "r²SCAN+rVV10": 7.48, "HSE06+rVV10": 7.31, "rev-vdW-DF2": 7.0, "RPBE": 6.13}], "agreement": {"margin": 0.1, "all methods": {"on_each_member's_sign": {"agree": 2, "disagree": 0}, "on_each_pair's_order": {"agree": 1, "disagree": 0}}, "HSE06+rVV10 against r²SCAN+rVV10": {"on_each_member's_sign": {"agree": 2, "disagree": 0}, "on_each_pair's_order": {"agree": 1, "disagree": 0}, "mean_difference": -0.165, "mean_absolute_difference_as_percent_of_the_mean_size": 2.6, "mean_absolute_difference_in_changes_between_members_as_percent_of_their_mean_size": 0.5}, "rev-vdW-DF2 against r²SCAN+rVV10": {"on_each_member's_sign": {"agree": 2, "disagree": 0}, "on_each_pair's_order": {"agree": 1, "disagree": 0}, "mean_difference": -0.325, "mean_absolute_difference_as_percent_of_the_mean_size": 5.0, "mean_absolute_difference_in_changes_between_members_as_percent_of_their_mean_size": 15.2}, "RPBE against r²SCAN+rVV10": {"on_each_member's_sign": {"agree": 2, "disagree": 0}, "on_each_pair's_order": {"agree": 1, "disagree": 0}, "mean_difference": -1.18, "mean_absolute_difference_as_percent_of_the_mean_size": 18.3, "mean_absolute_difference_in_changes_between_members_as_percent_of_their_mean_size": 16.7}}}]}